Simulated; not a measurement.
{"title": "Selective deposition: binding and first reactions of MoO₂(acac)₂ [bis(acetylacetonato)dioxomolybdenum] on bare cubic TaN(100), distorted", "notation": "A star marks what is bound to the surface. acac is acetylacetonato.", "series": [{"series": "Selective deposition: MoO₂(acac)₂ [bis(acetylacetonato)dioxomolybdenum] on each surface", "what_changes": "the surface"}, {"series": "Selective deposition: each precursor on bare cubic TaN(100), distorted", "what_changes": "the precursor"}], "method": {"slab": "The slab was cut from the bulk crystal, with 3 atomic layers. The lowest is held at the bulk's places. The best arrangements from annealing with the learned potential PET-MAD-S were at most 0.01 eV lower in DFT. For this record DFT relaxed all but the 32 held atoms of the slab's 96 (Ta₄₈N₄₈), in a periodic cell of 12.41 by 12.41 Å at 90° (1.54 nm²) that is 27.5 Å high.", "dft": "Plane-wave PAW DFT, with a cutoff of 540 eV (around which the plane waves fade out), a 3×3 mesh of k-points centred on Γ, Gaussian smearing of 0.2 eV and a dipole correction. Each gas is one molecule in a box, at the same cutoff. Structures were converged on r²SCAN+rVV10's own forces, to 0.03 eV/Å unless a doubt says otherwise, by our optimiser, in which a learned potential only chooses the next point. Each energy is then a single point with a search for lower electronic states, magnetic ones included. The values in optB88-vdW, rev-vdW-DF2 and RPBE are such single points on r²SCAN+rVV10's structures, and not those methods' own minima or saddles. RPBE has no dispersion term, so can put a state that dispersion binds, as it does a large adsorbed molecule, far too high.", "search_for_poses": "Poses of the whole molecule were proposed by the learned potential PET-MAD-S 1.6.0 and another learned potential, from 240 starts and by brief heating. DFT relaxed 7 of the lowest. The bound state is the lowest that stayed whole, of those and of the reactions' own starts, and a lower one may exist.", "search_for_reactions": "The sorts of reaction were chosen by rule, from the molecule's groups and the face's sites. Each was searched with the potential PET-MAD (PET-MAD-S 1.6, learned from r²SCAN without spin), with D3(BJ) added, from many docked starts at a few sites of each kind and from the lowest poses, by climbing from half-made bonds and by driving them. It would flatten this face, so its forces on the face's atoms were shifted to vanish at DFT's structure. DFT followed the likeliest paths of the likeliest sorts, going by their tops and by how firmly their products are held. A product is its own path's, and a lower one may lie at another site. A saddle has a negative curvature in DFT, and was followed down on both sides. No barrier was searched for between the gas, the bound state and a path's own start. A lower path, or another reaction altogether, may exist.", "warnings": "The optimiser's points go through the program's interface for dynamics, which can warn of a trajectory's energy whenever the search jumps to an unrelated structure. A real change of electronic state at a given structure shows against its single point, and is then listed as a doubt.", "states": "All of these are r²SCAN+rVV10's, unless a key names another method. An atom's number is its place in the cell, and a bonded neighbour is any atom within about 1.3 times the sum of the covalent radii, which at a saddle can be a mere contact. Energies count from the surface before the step, with any arriving gas far away. An imaginary wavenumber is from DFT's curvature along a direction that the optimiser's model gave, so its size is a lower limit. Atoms' moments are Hirshfeld's. Where a molecule has no bound empty level, its LUMO is a state of its box. A d band's centre is taken from 10 eV below the Fermi level to 5 eV above. The dipole is the whole cell's, and is positive where its positive end is on top. Lists of vibrations hold the other atoms still, and so can give a smaller imaginary one. Positions are those of the molecule and the atoms that hold it, with the vacuum along +z."}, "known_errors": ["This method's transition states missed our check against measurements: r²SCAN+rVV10 put 18 of 19, mostly of small molecules on silicon and metals, lower against the gas than experiments do, and was off by 0.38 eV on average (76% of their mean size, or 3.7 decades in a rate at 250 °C), and rev-vdW-DF2 by 0.30 eV (59%). A second check judged r²SCAN+rVV10's mean errors by pass marks that we fixed beforehand. Its measurements are mostly of small molecules, and its desorptions mostly of weakly bound ones, near 200 K. The 55 free-energy barriers to desorption from metals were 22% off, mostly too high, which passes, but is no better than guessing one value for all (rev-vdW-DF2 was 30% off, mostly too low, and misses). Without Au and Ag r²SCAN+rVV10's error is 32%, which would miss. The 31 on bare oxides and graphite were 18% off, which passes (rev-vdW-DF2 was 29% off, and misses). The 20 prefactors of desorption were 1.5 decades off, mostly too high, which only just passes, but is no better than guessing one value for all. The 16 free-energy barriers to a first reaction on metals were 26% off, mostly too low, which misses (rev-vdW-DF2 was 26% off, mostly too low, and misses). The 14 free-energy barriers to a layer's decomposition on metals were 51% off, mostly too high, which misses, and is no better than guessing one value for all (rev-vdW-DF2 was 50% off, and misses). The worst was four times too high, in a perfect layer that left its fragments no free site, and 3 more layers gave no value. The 10 chances that a precursor reacts at a collision were 4.2 decades off, too high in 8, which misses, and is no better than guessing one value for all (rev-vdW-DF2 was 4.0 decades off, too high in 8, and misses). About half of those references are our estimates from the dose that saturates a face, whereas the calculation is for its best site. The 12 chances that H₂ or CH₄ reacts at a collision with a metal were 1.6 decades off, too high in 12, which passes (rev-vdW-DF2 was 1.0 decades off, too high in 10, and passes). The 43 full layers' densities were 27% off, which misses. On metals the outcome was right for 42 of 43 molecules that react on heating, and 18 of 27 that leave whole, which misses. Another 5 of its slowest cases hadn't ended. No rate was checked for a precursor of Mo, Ru or Hf, on a native oxide, or for any precursor on a layer.", "In r²SCAN+rVV10, 39 bound states moved by 0.02 eV on average (1% of the binding), and by 0.2 eV at most. The tops of 34 fastest reactions moved by 0.11 eV (11% of the barrier): four were lower by 0.1 to 0.5 eV, and three were higher, the worst by 0.8 and 1.2 eV. Once a slower reaction's top fell by 0.5 eV, which made it the fastest. Both searches share their potentials and their rules for sites, so they can miss the same path.", "Outside the rates, energies are electronic ones, extrapolated to no smearing, with no zero-point, thermal or entropy terms and no spin–orbit coupling. They hold for this slab and coverage, and the slab's size wasn't varied for this case.", "The face is one ideal slab, without steps, defects or impurities other than any that its description names, and it carries one such molecule in each cell.", "These are calculated steps on ideal slabs, and no forecast of whether or where a film grows, even where the methods agree. A rule that we built on such steps called 22 of 50 published cases of selective deposition rightly (44%), where always saying “no selectivity” gets 25.", "The TaN(100) slab isn't in its lowest form. The values here count from the slab as it was prepared, unless they say otherwise. We didn't test whether a state has taken a lower form.", "Our TaN(100) has only three planes, which may be too few. "], "binding": {"value": {"quantity": "adsorption energy, which is negative where it binds. With its sign turned it's the barrier to desorption, if none lies in the way of adsorption", "eV": {"r²SCAN+rVV10": -8.2, "optB88-vdW": -7.49, "rev-vdW-DF2": -7.12, "RPBE": -3.8}, "agreement": "The slab's 3 methods with dispersion agree on the sign, and span 1.08 eV, or 13% of r²SCAN+rVV10's value. RPBE, without dispersion, has the same sign as r²SCAN+rVV10."}, "relaxed_poses_above_the_lowest_in_r²SCAN+rVV10_eV": "0.00 (it reacted), 0.13, 0.50 (it reacted), 1.91 (it reacted), 2.10, 2.72, 3.11. These are the relaxations' own energies, before any search for a lower magnetic state.", "held_by": "5 bonds between its O and the face's Ta, 1 bond between its Mo and the face's N and 1 bond between its C and the face's Ta", "shortest_distances_Å": {"its O to the face's Ta": 1.82, "its Mo to the face's N": 2.15, "its C to the face's Ta": 2.34}, "its_most_stretched_bond": "Mo–O, by 111%", "states": {"the surface alone": {"bonded_neighbours_Å": {"Ta67": "N51 2.13, N83 2.15, N82 2.21, N95 2.26, N94 2.31", "Ta71": "N55 2.12, N83 2.15, N82 2.19, N87 2.20, N86 2.38"}, "bader_charges_e": {"Ta67": 1.81, "Ta71": 1.82}, "moments_muB": {"cell": 0.01, "Ta67": -0.01, "Ta71": -0.04}, "work_function_eV": 3.34, "d_band_centres_from_the_fermi_level_eV": {"Ta67": -0.01, "Ta71": -0.01}, "dipole_e_Å": 0.37}, "the free molecule": {"bonded_neighbours_Å": {"Mo97": "O98 1.69, O99 1.69, O106 2.01, O120 2.01, O116 2.22, O102 2.22", "O98": "Mo97 1.69"}, "bader_charges_e": {"Mo97": 2.76, "O98": -0.8}, "homo_lumo_gap_eV": {"r²SCAN+rVV10": 3.36}}, "the bound molecule": {"bonded_neighbours_Å": {"Ta67": "O99 1.87, N94 2.18, N83 2.24, N82 2.24, N95 2.34, N51 2.47", "Ta71": "O98 1.82, N82 2.15, N87 2.15, N86 2.20, N83 2.21, N55 2.49", "Mo97": "O99 2.00, O120 2.09, O98 2.11, O116 2.19, O106 2.20, N82 2.15", "O98": "Ta71 1.82, Mo97 2.11"}, "bader_charges_e": {"Ta67": 2.21, "Ta71": 2.52, "Mo97": 1.63, "O98": -1.08, "sum over the atoms from the gas": -2.9}, "moments_muB": {"cell": 1.17, "Ta67": -0.02, "Ta71": 0.0, "Mo97": 0.08, "O98": 0.0}, "work_function_eV": 3.23, "dipole_e_Å": 0.32}}, "vibrations": {"method": "r²SCAN+rVV10, harmonic, with imaginary wavenumbers written as negative", "moving_atoms": "C10H14MoNO6", "zero_point_energy_less_the_reactants_eV": 0.02, "wavenumbers_per_cm": [3186, 3142, 3141, 3127, 3116, 3100, 3081, 3078, 3062, 3053, 3026, 3017, 2975, 2850, 1595, 1592, 1515, 1483, 1477, 1474, 1465, 1456, 1450, 1446, 1444, 1396, 1384, 1377, 1366, 1349, 1325, 1268, 1212, 1169, 1162, 1073, 1047, 1041, 1034, 1033, 1020, 1014, 1008, 952, 943, 931, 886, 835, 808, 803, 738, 723, 696, 678, 642, 638, 629, 588, 586, 533, 521, 491, 473, 461, 454, 439, 438, 424, 402, 391, 347, 314, 309, 285, 277, 274, 271, 266, 261, 255, 234, 221, 215, 210, 190, 178, 168, 157, 146, 140, 113, 101, 85, 57, 42, 35]}, "positions_Å": "N51 4.61 11.02 8.19; N55 7.72 10.71 8.16; Ta66 4.71 7.79 10.39; Ta67 4.66 10.72 10.65; Ta70 7.82 7.60 10.23; Ta71 7.75 10.84 10.65; Ta77 1.53 4.82 10.39; Ta78 1.47 7.69 10.45; N82 6.33 9.29 10.22; N83 6.16 12.35 10.40; N86 9.33 9.33 10.38; N87 9.24 12.37 10.37; N94 3.04 9.30 10.29; N95 3.07 12.42 10.37; Mo97 5.92 9.24 12.33; O98 7.49 10.63 12.45; O99 4.51 10.65 12.51; C100 0.89 5.32 13.53; C101 1.90 5.79 12.49; O102 1.70 7.22 12.29; C103 3.28 5.53 12.96; C104 4.40 6.30 13.01; C105 5.61 5.86 13.77; O106 4.52 7.54 12.42; H107 -0.13 5.50 13.17; H108 1.02 5.86 14.47; H109 0.99 4.25 13.72; H110 3.39 4.58 13.47; H111 5.80 6.55 14.60; H112 5.47 4.86 14.18; H113 6.50 5.87 13.14; C114 9.81 7.31 13.27; C115 8.45 7.87 13.47; O116 7.65 7.90 12.42; C117 8.10 8.33 14.72; C118 6.89 8.94 15.16; C119 6.75 9.28 16.61; O120 5.92 9.25 14.42; H121 10.40 8.01 12.65; H122 10.35 7.20 14.20; H123 9.77 6.35 12.74; H124 8.85 8.19 15.49; H125 7.35 8.63 17.25; H126 7.09 10.31 16.76; H127 5.70 9.24 16.89"}, "notes_on_the_binding": ["In optB88-vdW the atoms' moments differ much from r²SCAN+rVV10's in the surface alone and the bound molecule.", "In rev-vdW-DF2 the atoms' moments differ much from r²SCAN+rVV10's in the surface alone and the bound molecule.", "In RPBE the atoms' moments differ much from r²SCAN+rVV10's in the surface alone and the bound molecule."], "reactions": [{"sort": "scission of one of its C–H bonds on the face's metal atoms", "equation": "MoO₂(acac)₂ → C₁₀H₁₃MoO₆* + H*, by C–H scission, on the face's metal atoms", "reacting_bonds": {"where_the_path's_search_began": "at a C bonded to one C and three H, over one Ta atom", "bonds_to_break": ["C114–H121"], "pairs_that_the_search_drew_together": ["H121–Ta74", "C114–Ta74"]}, "outcome": "One saddle was found on the path.", "values": [{"quantity": "barrier, from the bound molecule to the highest saddle", "eV": {"r²SCAN+rVV10": 0.58, "optB88-vdW": 0.47, "rev-vdW-DF2": 0.51, "RPBE": 0.61}, "agreement": "The slab's 3 methods with dispersion span 0.11 eV, or 19% of r²SCAN+rVV10's value."}, {"quantity": "energy of the highest saddle, from the reactants apart", "eV": {"r²SCAN+rVV10": -7.63, "optB88-vdW": -7.02, "rev-vdW-DF2": -6.61, "RPBE": -3.19}, "agreement": "The slab's 3 methods with dispersion agree on the sign, and span 1.02 eV, or 13% of r²SCAN+rVV10's value. RPBE, without dispersion, has the same sign as r²SCAN+rVV10."}, {"quantity": "largest rise to a saddle on the path itself", "eV": {"r²SCAN+rVV10": 0.75, "optB88-vdW": 0.65, "rev-vdW-DF2": 0.66, "RPBE": 0.76}, "agreement": "The slab's 3 methods with dispersion span 0.10 eV, or 13% of r²SCAN+rVV10's value."}, {"quantity": "reaction energy with all the products on the surface, from the reactants apart", "eV": {"r²SCAN+rVV10": -8.09, "optB88-vdW": -7.41, "rev-vdW-DF2": -6.94, "RPBE": -3.59}, "agreement": "The slab's 3 methods with dispersion agree on the sign, and span 1.15 eV, or 14% of r²SCAN+rVV10's value. RPBE, without dispersion, has the same sign as r²SCAN+rVV10."}], "notes": ["In optB88-vdW the atoms' moments differ much from r²SCAN+rVV10's in the surface before the step, the path's start, the saddle and the path's end.", "In rev-vdW-DF2 the atoms' moments differ much from r²SCAN+rVV10's in the surface before the step, the path's start, the saddle and the path's end.", "In RPBE the atoms' moments differ much from r²SCAN+rVV10's in the surface before the step, the path's start, the saddle and the path's end."], "states": [{"state": "the path's start", "is": "a minimum", "energy_eV": -8.37, "lengths_Å": {"C114–H121": 1.11, "H121–Ta74": 2.57, "C114–Ta74": 3.45}, "bonded_neighbours_Å": {"Ta74": "N58 2.11, N89 2.11, N90 2.18, N86 2.23, N85 2.34", "C114": "H122 1.09, H123 1.09, H121 1.11, C115 1.48", "H121": "C114 1.11"}, "bader_charges_e": {"Ta74": 1.89, "C114": 0.04, "H121": -0.03, "sum over the atoms from the gas": -3.03}, "moments_muB": {"cell": 1.39, "Ta74": 0.06, "C114": 0.0, "H121": 0.01}, "work_function_eV": 3.24, "dipole_e_Å": 0.34, "other_bonds_since_the_reactants": "Ta66–O106, Ta67–O99, Ta70–O116, Ta71–O98, Ta77–C101, Ta78–O102 and N82–Mo97 formed, and Mo97–O102 parted"}, {"state": "the saddle", "is": "a saddle", "energy_eV": -7.63, "lengths_Å": {"C114–H121": 1.66, "H121–Ta74": 1.91, "C114–Ta74": 3.33}, "imaginary_wavenumber_per_cm": 913, "bonded_neighbours_Å": {"Ta74": "H121 1.91, N89 2.12, N90 2.18, N86 2.24, N58 2.28, N85 2.33", "C114": "H123 1.08, H122 1.08, C115 1.39", "H121": "Ta74 1.91"}, "bader_charges_e": {"Ta74": 1.95, "C114": -0.02, "H121": -0.27, "sum over the atoms from the gas": -3.36}, "moments_muB": {"cell": 0.94, "Ta74": -0.06, "C114": -0.07, "H121": -0.03}, "work_function_eV": 3.74, "dipole_e_Å": -0.14, "other_bonds_since_the_reactants": "Ta66–O106, Ta67–O99, Ta70–O116, Ta71–O98, Ta77–C101, Ta78–O102 and N82–Mo97 formed, and Mo97–O102 parted"}, {"state": "the path's end", "is": "a minimum", "energy_eV": -8.09, "lengths_Å": {"C114–H121": 2.86, "H121–Ta74": 1.77, "C114–Ta74": 3.96}, "bonded_neighbours_Å": {"Ta74": "H121 1.77, N89 2.11, N90 2.20, N86 2.24, N85 2.31, N58 2.35", "C114": "H123 1.08, H122 1.08, C115 1.35", "H121": "Ta74 1.77"}, "bader_charges_e": {"Ta74": 2.02, "C114": -0.05, "H121": -0.43, "sum over the atoms from the gas": -3.63}, "moments_muB": {"cell": 1.37, "Ta74": 0.0, "C114": 0.01, "H121": 0.0}, "work_function_eV": 4.05, "dipole_e_Å": -0.41, "other_bonds_since_the_reactants": "Ta66–O106, Ta67–O99, Ta70–O116, Ta71–O98, Ta77–C101, Ta78–O102 and N82–Mo97 formed, and Mo97–O102 parted"}], "vibrations_at_its_top": {"method": "r²SCAN+rVV10, harmonic, with imaginary wavenumbers written as negative", "moving_atoms": "C10H14MoNO6", "zero_point_energy_less_the_reactants_eV": -0.13, "wavenumbers_per_cm": [3228, 3184, 3130, 3129, 3129, 3119, 3094, 3082, 3068, 3061, 3023, 3011, 2984, 1581, 1576, 1524, 1487, 1472, 1470, 1460, 1456, 1446, 1412, 1388, 1386, 1371, 1358, 1326, 1313, 1206, 1166, 1162, 1144, 1074, 1073, 1039, 1038, 1037, 1030, 1014, 1009, 980, 941, 939, 883, 843, 817, 796, 796, 766, 734, 730, 697, 690, 642, 633, 632, 604, 593, 548, 518, 498, 491, 483, 475, 474, 443, 408, 389, 380, 352, 338, 321, 310, 293, 283, 276, 268, 259, 239, 234, 226, 217, 210, 203, 185, 174, 151, 148, 140, 122, 108, 102, 88, 45, -912]}, "positions_Å": {"the saddle": "N58 10.86 7.58 8.06; Ta66 4.77 7.77 10.40; Ta67 4.54 10.90 10.66; Ta70 7.65 7.81 10.46; Ta71 7.80 10.84 10.62; Ta74 10.94 7.79 10.33; Ta77 13.94 4.80 10.38; Ta78 13.89 7.68 10.47; N82 6.16 9.48 10.22; N85 9.26 6.18 10.27; N86 9.33 9.35 10.39; N89 12.26 6.15 10.55; N90 12.46 9.32 10.58; Mo97 6.19 9.03 12.34; O98 7.56 10.61 12.41; O99 4.72 10.58 12.42; C100 1.00 5.27 13.53; C101 1.99 5.74 12.46; O102 1.81 7.17 12.28; C103 3.38 5.42 12.88; C104 4.54 6.14 12.93; C105 5.73 5.66 13.70; O106 4.68 7.41 12.42; H107 -0.02 5.50 13.20; H108 1.17 5.79 14.48; H109 1.08 4.20 13.69; H110 3.47 4.45 13.37; H111 5.95 6.37 14.50; H112 5.55 4.68 14.12; H113 6.63 5.61 13.07; C114 9.79 6.84 13.31; C115 8.63 7.57 13.56; O116 7.75 7.70 12.53; C117 8.36 8.22 14.78; C118 7.21 8.89 15.13; C119 7.03 9.45 16.51; O120 6.18 9.07 14.36; H121 10.69 7.71 12.22; H122 10.50 6.73 14.12; H123 9.75 6.05 12.58; H124 9.12 8.12 15.54; H125 7.90 9.27 17.14; H126 6.86 10.53 16.44; H127 6.14 9.02 16.97", "the path's end": "N58 10.86 7.57 8.02; Ta66 4.77 7.76 10.41; Ta67 4.54 10.90 10.66; Ta70 7.64 7.80 10.49; Ta71 7.79 10.83 10.63; Ta74 10.92 7.79 10.36; Ta77 13.93 4.82 10.38; Ta78 13.89 7.70 10.46; N82 6.16 9.47 10.22; N85 9.26 6.19 10.27; N86 9.31 9.36 10.38; N89 12.25 6.17 10.52; N90 12.47 9.34 10.53; Mo97 6.18 9.02 12.36; O98 7.54 10.60 12.42; O99 4.72 10.57 12.42; C100 13.29 5.35 13.51; C101 14.32 5.78 12.46; O102 14.19 7.21 12.27; C103 15.69 5.44 12.89; C104 4.46 6.13 12.94; C105 5.63 5.60 13.71; O106 4.65 7.39 12.41; H107 12.29 5.65 13.18; H108 13.48 5.84 14.47; H109 13.31 4.27 13.65; H110 15.75 4.47 13.38; H111 5.88 6.29 14.52; H112 5.40 4.63 14.14; H113 6.53 5.51 13.09; C114 9.20 6.10 13.50; C115 8.37 7.16 13.65; O116 7.71 7.66 12.54; C117 8.09 7.80 14.90; C118 7.06 8.64 15.19; C119 6.89 9.21 16.56; O120 6.12 9.02 14.36; H121 10.89 7.95 12.12; H122 9.69 5.69 14.37; H123 9.43 5.71 12.53; H124 8.76 7.53 15.70; H125 7.65 8.85 17.25; H126 6.93 10.30 16.51; H127 5.90 8.94 16.95"}}, {"sort": "scission of one of its C–H bonds at the face's N", "equation": "MoO₂(acac)₂ → C₁₀H₁₃MoO₆* + H*, by C–H scission, with the H going to the face's N", "reacting_bonds": {"where_the_path's_search_began": "at a C bonded to one C and three H, with the molecule's H brought to an N atom bonded to five Ta, and its C to a Ta atom bonded to five N", "bonds_to_form": ["H123–N85"], "bonds_to_break": ["C114–H123"], "pairs_that_the_search_drew_together": ["C114–Ta74"]}, "outcome": "One saddle was found on the path.", "values": [{"quantity": "barrier, from the bound molecule to the highest saddle", "eV": {"r²SCAN+rVV10": 0.87, "optB88-vdW": 1.1, "rev-vdW-DF2": 1.05, "RPBE": 1.23}, "agreement": "The slab's 3 methods with dispersion span 0.23 eV, or 26% of r²SCAN+rVV10's value."}, {"quantity": "energy of the highest saddle, from the reactants apart", "eV": {"r²SCAN+rVV10": -7.33, "optB88-vdW": -6.39, "rev-vdW-DF2": -6.07, "RPBE": -2.57}, "agreement": "The slab's 3 methods with dispersion agree on the sign, and span 1.26 eV, or 17% of r²SCAN+rVV10's value. RPBE, without dispersion, has the same sign as r²SCAN+rVV10."}, {"quantity": "largest rise to a saddle on the path itself", "eV": {"r²SCAN+rVV10": 1.07, "optB88-vdW": 1.25, "rev-vdW-DF2": 1.16, "RPBE": 1.39}, "agreement": "The slab's 3 methods with dispersion span 0.18 eV, or 17% of r²SCAN+rVV10's value."}, {"quantity": "reaction energy with all the products on the surface, from the reactants apart", "eV": {"r²SCAN+rVV10": -7.98, "optB88-vdW": -7.03, "rev-vdW-DF2": -6.63, "RPBE": -3.12}, "agreement": "The slab's 3 methods with dispersion agree on the sign, and span 1.35 eV, or 17% of r²SCAN+rVV10's value. RPBE, without dispersion, has the same sign as r²SCAN+rVV10."}], "notes": ["In optB88-vdW the atoms' moments differ much from r²SCAN+rVV10's in the surface before the step, the path's start, the saddle and the path's end.", "In rev-vdW-DF2 the atoms' moments differ much from r²SCAN+rVV10's in the surface before the step, the path's start, the saddle and the path's end.", "In RPBE the atoms' moments differ much from r²SCAN+rVV10's in the surface before the step, the path's start, the saddle and the path's end."], "states": [{"state": "the saddle", "is": "a saddle", "energy_eV": -7.33, "lengths_Å": {"H123–N85": 1.29, "C114–H123": 1.44, "C114–Ta74": 2.51}, "angles_deg": {"C114–H123–N85": 175}, "imaginary_wavenumber_per_cm": 1369, "bonded_neighbours_Å": {"Ta74": "H123 2.09, N89 2.13, N90 2.15, N58 2.16, N86 2.27, N85 2.40, C114 2.51", "N85": "H123 1.29, Ta42 2.23, Ta69 2.33, Ta70 2.35, Ta73 2.37, Ta74 2.40", "C114": "H122 1.10, H121 1.10, C115 1.49, Ta74 2.51", "H123": "N85 1.29, Ta74 2.09"}, "bader_charges_e": {"Ta74": 1.95, "N85": -1.74, "C114": -0.37, "H123": 0.35, "sum over the atoms from the gas": -3.01}, "moments_muB": {"cell": 1.98, "Ta74": 0.03, "N85": 0.0, "C114": 0.0, "H123": 0.0}, "work_function_eV": 3.3, "dipole_e_Å": 0.25, "other_bonds_since_the_reactants": "Ta66–O106, Ta67–O99, Ta70–O116, Ta71–O98, Ta77–C101, Ta78–O102 and N82–Mo97 formed, and Mo97–O102 parted"}, {"state": "the path's end", "is": "a minimum", "energy_eV": -7.98, "lengths_Å": {"H123–N85": 1.02, "C114–H123": 2.33, "C114–Ta74": 2.34}, "bonded_neighbours_Å": {"Ta74": "N90 2.14, N89 2.15, N58 2.24, N86 2.25, N85 2.40, C114 2.34", "N85": "H123 1.02, Ta42 2.29, Ta70 2.36, Ta74 2.40, Ta69 2.41, Ta73 2.42", "C114": "H121 1.09, H122 1.10, C115 1.47, Ta74 2.34", "H123": "N85 1.02"}, "bader_charges_e": {"Ta74": 2.02, "N85": -1.68, "C114": -0.34, "H123": 0.38, "sum over the atoms from the gas": -3.03}, "moments_muB": {"cell": 1.81, "Ta74": 0.02, "N85": 0.0, "C114": 0.0, "H123": 0.0}, "work_function_eV": 3.41, "dipole_e_Å": 0.15, "other_bonds_since_the_reactants": "Ta66–O106, Ta67–O99, Ta70–O116, Ta71–O98, Ta77–C101, Ta78–O102 and N82–Mo97 formed, and Mo97–O102 parted"}]}], "other_sorts_that_were_searched": [{"sort": "scission of its Mo–O bond", "equation": "MoO₂(acac)₂ → MoO(acac)₂* + O*", "outcome": "The potential ranked it behind those above, so DFT didn't follow it."}, {"sort": "scission of its Mo–acac bond", "equation": "MoO₂(acac)₂ → MoO₂(acac)* + acac*", "outcome": "The potential ranked it behind those above, so DFT didn't follow it."}], "rates": {"about": "Rates are by transition-state theory, from each named method's energies on r²SCAN+rVV10's structures, with a value for each temperature. The spread is the range of the methods' logarithms. rev-vdW-DF2 and optB88-vdW are close kin, so their agreement shows little. Gases are ideal, with their translation, rigid rotation, symmetry number and spin. Calculated vibrations are r²SCAN+rVV10's harmonic ones, of the whole molecule and of the surface's light atoms that it engages. A small imaginary one counts as real, and any under 50 cm⁻¹ is raised to that. Estimated vibrations come from a rule of ours, which turns a gas's rigid motions into soft vibrations and is fitted to calculated ones, so their prefactors are only typical ones. On 919 calculated states, most of them outside that fit, it misses the free energy's thermal part by 12% on average (about 13-fold in a rate at 280 °C), and by far more with bulky ligands, so it's shifted to match a like calculated state where there is one. Every site is taken to cover 0.2 nm², to match the calculated one, to ignore its neighbours and to trap each molecule that strikes it while it's empty. Desorption follows from that by detailed balance. “At once” marks a constant over kT/h, about 10¹³ s⁻¹, where this theory fails and no spread is given. A reaction's rate is how fast an unreacted site is converted for good, if that were its only reaction. A product can fall back until its by-product leaves, or until a further step uses it up, which is assumed to take a second. Only the time that a site spends unreacted is counted, so a rate can exceed that step's. An H atom that splits off an arriving molecule on a metal is assumed not to return. The rate includes the wait for a molecule, so it can't exceed the collisions, and methods that all reach that limit may still differ on the barrier. Tunnelling, other conformers and a weakly bound molecule's free gliding are left out, so the spread isn't the whole error. These are single steps on an ideal face, and not rates of growth.", "celsius": [150, 250, 350, 450], "gas_pressure_Pa": 10, "log10_collisions_with_a_site_per_second": [4.2, 4.1, 4.1, 4.0], "the_whole_molecule": {"vibrations": "calculated", "entropy_of_adsorption_J_per_mol_K_at_250_C_and_1_bar": -302, "desorption": {"log10_prefactor_per_second_at_250_C": 23.7, "arrhenius_activation_energy_eV_at_250_C": {"r²SCAN+rVV10": 8.19, "rev-vdW-DF2": 7.1, "optB88-vdW": 7.48}, "log10_rate_constant_per_second": {"r²SCAN+rVV10": [-73.9, -55.2, -42.6, -33.4], "rev-vdW-DF2": [-60.9, -44.7, -33.8, -25.9], "optB88-vdW": [-65.4, -48.4, -36.8, -28.5], "spread": [13.0, 10.5, 8.8, 7.5]}}, "log10_share_of_sites_taken_if_it_did_not_react": {"r²SCAN+rVV10": [0.0, 0.0, 0.0, 0.0], "rev-vdW-DF2": [0.0, 0.0, 0.0, 0.0], "optB88-vdW": [0.0, 0.0, 0.0, 0.0], "spread": [0.0, 0.0, 0.0, 0.0]}}, "reactions": [{"equation": "MoO₂(acac)₂ → C₁₀H₁₃MoO₆* + H*, by C–H scission, on the face's metal atoms", "note": "By r²SCAN+rVV10 at 150 °C its H could return within a second, so its rate holds only if that H is carried off.", "vibrations": "calculated", "over_its_transition_state_from_the_bound_molecule": {"log10_prefactor_per_second_at_250_C": 11.9, "arrhenius_activation_energy_eV_at_250_C": {"r²SCAN+rVV10": 0.43, "rev-vdW-DF2": 0.37, "optB88-vdW": 0.33}, "log10_rate_constant_per_second": {"r²SCAN+rVV10": [6.8, 7.8, 8.4, 8.9], "rev-vdW-DF2": [7.6, 8.4, 9.0, 9.4], "optB88-vdW": [8.0, 8.8, 9.3, 9.7], "spread": [1.2, 1.0, 0.9, 0.8]}}, "log10_reverse_rate_constant_per_second": {"r²SCAN+rVV10": [7.7, 8.6, 9.3, 9.8], "rev-vdW-DF2": [9.2, 9.9, 10.4, 10.7], "optB88-vdW": [8.5, 9.3, 9.9, 10.3], "spread": [1.5, 1.3, 1.1, 0.9]}, "log10_chance_that_a_colliding_molecule_reacts_before_it_leaves": {"r²SCAN+rVV10": [0.0, 0.0, 0.0, 0.0], "rev-vdW-DF2": [0.0, 0.0, 0.0, 0.0], "optB88-vdW": [0.0, 0.0, 0.0, 0.0], "spread": [0.0, 0.0, 0.0, 0.0]}, "log10_rate_per_site_per_second_if_it_were_the_only_reaction": {"r²SCAN+rVV10": [4.2, 4.1, 4.1, 4.0], "rev-vdW-DF2": [4.2, 4.1, 4.1, 4.0], "optB88-vdW": [4.2, 4.1, 4.1, 4.0], "spread": [0.0, 0.0, 0.0, 0.0]}}, {"equation": "MoO₂(acac)₂ → C₁₀H₁₃MoO₆* + H*, by C–H scission, with the H going to the face's N", "note": "By r²SCAN+rVV10 at 150 °C its product mostly falls back, so its rate rests on the assumed further step, and would be higher if that is quicker.", "vibrations": "calculated and estimated", "over_its_transition_state_from_the_bound_molecule": {"log10_prefactor_per_second_at_250_C": 12.3, "log10_rate_constant_per_second": {"r²SCAN+rVV10": [3.5, 5.2, 6.3, 7.2], "rev-vdW-DF2": [1.4, 3.5, 4.9, 5.9], "optB88-vdW": [0.7, 3.0, 4.5, 5.6], "spread": [2.8, 2.2, 1.8, 1.6]}}, "log10_rate_per_site_per_second_if_it_were_the_only_reaction": {"r²SCAN+rVV10": [-2.7, -2.4, -2.1, -1.9], "rev-vdW-DF2": [-5.8, -4.9, -4.2, -3.7], "optB88-vdW": [-5.6, -4.7, -4.1, -3.6], "spread": [3.1, 2.5, 2.1, 1.8]}}]}, "run_times": ["placing of the adsorbate's starts, by geometry alone: 9 s on 4 vCPUs (Intel Xeon).", "relaxations with a learned potential, and not DFT, 2 runs (127 atoms): 4 to 71 s each on one shared H100.", "anneals by molecular dynamics, and relaxations with a learned potential, and not DFT, 3 runs (127 atoms): 28 to 44 s each on one shared H100.", "search for poses with the learned potential PET-MAD-S 1.6.0 and D3 (127 atoms): 1,609 s on 16 vCPUs (AMD EPYC).", "r²SCAN+rVV10 relaxation, with the learned potential PET-MAD choosing the steps, 8 runs (96 to 127 atoms): 387 to 17,926 s each on 16 vCPUs (AMD EPYC, Intel Xeon).", "r²SCAN+rVV10 single point, with a search for lower electronic states, 12 runs (96 to 127 atoms): 1,224 to 12,027 s each on 32 vCPUs (AMD EPYC, Intel Xeon).", "r²SCAN+rVV10 relaxation of a molecule in the DFT code, with the learned potential PET-MAD choosing the steps (31 atoms): 45 s on 16 vCPUs (AMD EPYC).", "r²SCAN+rVV10 single point of a molecule in the DFT code, with a search for lower electronic states (31 atoms): 78 s on 16 vCPUs (AMD EPYC).", "search for the step's paths with the learned potential PET-MAD and D3(BJ), 4 runs (127 atoms): 2,299 to 3,705 s each on 32 vCPUs (AMD EPYC, Intel Xeon).", "r²SCAN+rVV10 search for saddles and their ends in the DFT code, with the learned potential PET-MAD choosing the steps, 3 runs (127 atoms): 6,069 to 53,499 s each on 32 vCPUs (AMD EPYC, Intel Xeon).", "rev-vdW-DF2 single point of a molecule in the DFT code, with a search for lower electronic states (31 atoms): 27 s on 16 vCPUs (AMD EPYC).", "optB88-vdW single point of a molecule in the DFT code, with a search for lower electronic states (31 atoms): 25 s on 16 vCPUs (AMD EPYC).", "RPBE single point of a molecule in the DFT code, with a search for lower electronic states (31 atoms): 47 s on 16 vCPUs (Intel Xeon).", "rev-vdW-DF2 single point, with a search for lower electronic states, 5 runs (96 to 127 atoms): 402 to 1,469 s each on 32 vCPUs (AMD EPYC, Intel Xeon).", "optB88-vdW single point, with a search for lower electronic states, 5 runs (96 to 127 atoms): 448 to 1,499 s each on 32 vCPUs (AMD EPYC, Intel Xeon).", "RPBE single point, with a search for lower electronic states, 5 runs (96 to 127 atoms): 717 to 1,707 s each on 32 vCPUs (AMD EPYC, Intel Xeon).", "rev-vdW-DF2 single points on 3 structures in the DFT code, with a search for lower electronic states (127 atoms): 1,941 s on 32 vCPUs (AMD EPYC).", "optB88-vdW single points on 3 structures in the DFT code, with a search for lower electronic states (127 atoms): 2,461 s on 32 vCPUs (AMD EPYC).", "RPBE single points on 3 structures in the DFT code, with a search for lower electronic states (127 atoms): 3,677 s on 32 vCPUs (AMD EPYC).", "r²SCAN+rVV10 relaxation, with the learned potential PET-MAD choosing the steps (127 atoms): 3,655 s on 32 vCPUs (AMD EPYC).", "r²SCAN+rVV10 force constants by finite differences in the DFT code, 36 runs (31 to 127 atoms): 755 to 12,378 s each on 16 vCPUs (AMD EPYC, Intel Xeon).", "r²SCAN+rVV10 force constants by finite differences in the DFT code, 11 runs (127 atoms): 3,359 to 12,321 s each on 32 vCPUs (AMD EPYC, Intel Xeon)."]}